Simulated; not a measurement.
{"formula": "Ag5I4Cl", "space_group": "R3m", "property": "spin–orbit splittings at the band edges", "method": {"name": "r²SCAN with spin–orbit coupling", "program": "dft", "known_error": "In our tests on 11 semiconductors with no atom heavier than tellurium, r²SCAN's split-off energies were typically 5% under the measured ones (in Carrier and Wei, arXiv:cond-mat/0403409), while its gaps are usually too narrow, and its spin splittings have had only one test against measurement (Sakano et al., arXiv:1205.3005)."}, "notes": ["The bands, and so the gap, were made self-consistent with spin–orbit coupling, with no atom moved.", "The remaining notes are on the crystal's structure and ground state.", "r²SCAN+rVV10 puts Cu's and Ag's filled d levels too high, so such a compound's gap is typically 1 to 2 eV too narrow, and can close.", "With spin–orbit coupling a gap in r²SCAN+rVV10 is usually too narrow, so it needn't be nearer the real one than the gap without."], "structure": {"cell": {"a": 4.538, "c": 55.105}, "sites": [["Ag", "3a", 0, 0, 0], ["Ag", "3a", 0, 0, 0.1942], ["Ag", "3a", 0, 0, 0.402], ["Ag", "3a", 0, 0, 0.5971], ["Ag", "3a", 0, 0, 0.7907], ["I", "3a", 0, 0, 0.051], ["I", "3a", 0, 0, 0.2451], ["I", "3a", 0, 0, 0.6481], ["I", "3a", 0, 0, 0.8422], ["Cl", "3a", 0, 0, 0.4487]], "relaxed_in": "r²SCAN+rVV10", "starting_structure": "a calculated one from the Alexandria database"}, "values": {"r²SCAN_gap_without_the_coupling_eV": 1.49, "r²SCAN_gap_with_the_coupling_eV": 1.28, "valence_top_at": "Γ", "conduction_bottom_at": "Γ", "valence_spin_splitting_meV": 0, "valence_spin_splitting_coefficient_α_eV_Å": "under 0.05", "conduction_spin_splitting_meV": 0, "conduction_spin_splitting_coefficient_α_eV_Å": "under 0.05"}, "ground_state": {"method": "r²SCAN+rVV10", "program": "dft", "energy_above_hull_meV_per_atom": 45, "magnetic_order": "none"}, "notes_on_the_results": {"notes": ["Without the coupling, neither edge is a threefold level that lies clear of the other bands, so no split-off energy is given.", "Spins at the valence edge: the band's two branches lie within 1 meV of each other. Near Γ they have no splitting that is linear in k, or one with a coefficient under 0.05 eV Å. The fit gives about 0.036, which is too small to be resolved here.", "Spins at the conduction edge: the band's two branches lie within 1 meV of each other. Near Γ they have no splitting that is linear in k, or one with a coefficient under 0.05 eV Å."]}, "run_times": {"this_property": ["r²SCAN single point, 2 runs (10 atoms): 6 s (25 k-points) and 22 s (128 k-points) on 4 vCPUs.", "r²SCAN single point with band energies, 2 runs (10 atoms, 25 k-points): 11 s (bands at 8 k-points) and 27 s (bands at 35 k-points) on 4 vCPUs (Intel Xeon 6975P-C).", "r²SCAN+SOC single point with band energies (10 atoms, 25 k-points, with a search for the band edges over many further k-points): 83 s on 16 vCPUs (Intel Xeon).", "Together these used 27 vCPU-minutes."]}}